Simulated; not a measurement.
{"formula": "HgZnS2", "space_group": "Pna2_1", "property": "Bader charges", "method": {"name": "r²SCAN, with Bader's analysis of the density", "program": "our DFT code", "known_error": "In our tests on over 100 crystals, our DFT code's and VASP's mean charges of an element differed by 0.01 e in the median, and by about 0.3 e at most, in perchlorates, where our DFT code's match a calculation with all the electrons."}, "notes": ["A Bader charge is not an oxidation state: in a salt it's usually smaller, and in an alloy it also counts how the atoms share the space.", "Our own script averages the atoms' charges, and gives any maximum of the density on a bond between two like atoms of a non-metal or metalloid to those atoms.", "The values leave out spin–orbit coupling."], "caution": "The crystal's structure or ground state is in some doubt; see the notes after the results.", "structure": {"cell": {"a": 6.876, "b": 8.001, "c": 6.549}, "sites": [["Hg", "4a", 0.0878, 0.1244, 0], ["Zn", "4a", 0.0781, 0.6258, 0.0032], ["S", "4a", 0.0664, 0.6099, 0.6467], ["S", "4a", 0.0975, 0.1397, 0.6096]], "relaxed_in": "r²SCAN", "starting_structure": "a calculated one from the Alexandria database"}, "values": {"mean_charges_e": {"Hg": 0.61, "Zn": 0.97, "S": -0.79}, "mean_basin_volumes_Å3": {"Hg": 24.4, "Zn": 13.3, "S": 26.2}}, "ground_state": {"method": "r²SCAN", "program": "our DFT code", "energy_above_hull_meV_per_atom": 22, "magnetic_order": "none"}, "notes_on_the_results": {"notes": ["The remaining notes are on the crystal's structure and ground state.", "Without spin–orbit coupling, a narrow gap in r²SCAN of a compound of Sb, Te, Hg or Tl can be too wide as well as too narrow."]}, "run_times": {"this_property": ["Our DFT code, r²SCAN single point with Bader charges (16 atoms, 120 k-points): 50 s on 4 vCPUs (AMD EPYC)."]}}